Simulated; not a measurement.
{"property": "adsorption energy", "adsorbate": "HF", "adsorbate_name": "hydrogen fluoride", "adsorbate_formula": "HF", "surface": "bare Cu(110)", "series": ["Adsorption of the hydrides of C, N, O and F on bare Cu(110), changing the element", "Adsorption of the hydrogen halides on bare Cu(110), changing the halogen", "Adsorption of HF on bare Cu, changing the face"], "definition": "The energy of the slab with one adsorbate, less those of the relaxed clean slab and the free adsorbate, so that a negative one means binding. It has no zero-point, thermal or spin–orbit term.", "method": "Plane-wave PAW DFT in our DFT code, with a dipole correction and Gaussian smearing of 0.2 eV, extrapolated to none. r²SCAN+rVV10 relaxed the slabs at a cutoff of 570 eV with a shifted 2×2 mesh, and their energies are single points with a shifted 4×4 mesh. rev-vdW-DF2 and vdW-DF2 each relaxed the lowest structure and its references again, with no search of its own (so a looser form may be lower in it) and with the slab scaled to its own lattice, at 510 eV (570 for vdW-DF2). VASP 6.6.1 repeated the main single points at 600 eV, from two starts of the spins and with a free moment. Its slabs had real-space projectors, and each of their starts began with a rough run in RPBE. The free adsorbate is in a box, at Γ with 0.01 eV of smearing. Our DFT code's cutoffs are the middle of a smooth edge, and its single points have its search for lower electronic states. The slab's runs have no spin.", "slab": "The slab was cut from the bulk crystal, with 6 atomic layers. The lowest 2 are held at the bulk's places. Its cell has 72 Cu, and one adsorbate on one side, which is 0.93 per nm².", "search": "The learned potential PET-MAD with D3 and another learned potential proposed poses from 208 starts and 24 further moves. DFT took a few steps in 10 trials, and went on to relax 3. The search was for the whole molecule, and didn't look for its reactions, whose products may lie much lower. Starts were put in contact, so a barrier may lie between the gas and a structure here.", "known_errors": "Against 16 measured energies of NH₃ and small organic molecules on Cu, Ag, Au and Pt, r²SCAN+rVV10 failed our check. It missed them by 0.22 eV on average (31% of their mean), always binding too strongly, and changes between like cases by 0.22 eV (42%). The other methods' errors in the energies were 11% in rev-vdW-DF2, 34% in vdW-DF2 and 55% in RPBE (4 cases). None of those adsorbates had F. Against the RPA on its own structures, on Cu, Ru, Mo and TiN, r²SCAN+rVV10 bound molecules more strongly by 0.42 eV on average (44%, in 38 cases), and atoms and radicals by 0.45 eV (12%, in 17). rev-vdW-DF2 did so by 21% and 13%. In 70 random cases, two searches that were at least as thorough as this one differed by over 0.05 eV in five (by up to 1.2 eV, or about 50%), and in a sixth only one of them found a minimum with the molecule whole. So a lower structure is missed in a few per cent or more. In 25 cases, 1.3 to 2 times the area moved the energy by 0.02 eV on average (1%), and 0.19 at most. On ten metallic faces two more held layers moved CO's and O's energies by 0.06 eV on average (2%), and by 0.13 at most.", "adsorption_energy_eV": {"r²SCAN+rVV10": -0.36, "rev-vdW-DF2": -0.24, "vdW-DF2": -0.19, "r²SCAN+rVV10 in VASP": -0.37}, "agreement": "The 3 functionals agree on the sign. They span 0.17 eV, or 47% of r²SCAN+rVV10's value.", "in_r²SCAN+rVV10": {"geometry": {"about": "A bond here is a distance within 0.4 Å of the sum of two covalent radii, or 0.3 Å with H, and a partial one within about 0.7 Å.", "binding": "Its F is near enough to the surface's Cu for a long or partial bond.", "bonds_to_the_surface": {"adsorbate F to surface Cu": {"ang": [2.35], "bond_index_ICOBI": [0.06]}}, "height_of_its_lowest_F_over_the_outermost_Cu_ang": 2.08, "its_most_changed_bonds_free_and_adsorbed_ang": {"F–H": [[0.921, 0.947]]}, "largest_move_in_the_slab_but_for_H_ang": {"Cu": 0.04}, "shortest_distance_to_its_periodic_images_ang": 9.84}, "parts_of_the_energy_eV": {"straining_the_slab": 0.01, "straining_the_adsorbate": 0.02, "joining_the_two_in_those_shapes": -0.39}, "rVV10's_term_within_the_whole_eV": -0.09, "bader_charges_e": {"net_on_the_adsorbate's_atoms": -0.08, "at_its_closest_bonds_before_and_after": {"adsorbate F": [-0.72, -0.76], "surface Cu": [-0.01, 0.13]}}, "dipole_of_the_free_adsorbate_debye": 1.79, "work_function_clean_and_covered_eV": [4.53, 4.68], "d_band_centre_of_the_clean_site_from_the_fermi_level_eV": {"Cu": -2.44}, "vibrations": {"about": "Harmonic and unscaled. The slab is fixed. Modes against the surface are rough, and those under 100 cm⁻¹ aren't listed.", "free_per_cm": [4092], "adsorbed_per_cm": [3484, 493, 282, 121], "change_of_zero_point_energy_on_adsorption_eV": 0.03}, "structure": {"about": "In Å, from the slab's nearest atom, with z along the outward normal.", "cell_ang": [[10.07, 0.0, 0.0], [0.0, 10.681, 0.0], [0.0, 0.0, 23.0]], "adsorbate": ["F 0.50 -1.04 2.04", "H 0.77 -1.79 1.53"], "nearest_atoms_of_the_slab": ["Cu 0.00 0.00 0.00", "Cu 0.01 -3.60 -0.04", "Cu 1.26 -1.81 -1.16", "Cu 2.51 -3.58 -0.03", "Cu 2.54 -0.01 -0.05", "Cu -1.25 -1.80 -1.17", "Cu -2.52 -0.02 -0.04", "Cu 3.78 -1.81 -1.17", "Cu -2.51 -3.59 -0.04", "Cu 1.26 1.76 -1.18"]}}, "as_the_other_functionals_relaxed_it": {"rev-vdW-DF2": {"lattice_longer_by_percent": 1.3, "distance_from_its_F_to_Cu_ang": 2.57}, "vdW-DF2": {"lattice_longer_by_percent": 5.4, "binding": "No atom of it is within bonding distance of the surface, and it has no ordinary hydrogen bond.", "distance_from_its_F_to_Cu_ang": 2.71}}, "orbital_levels_from_the_vacuum_eV": {"about": "An empty level within 1.2 eV of the vacuum is left out.", "r²SCAN+rVV10": {"free_adsorbate": {"highest_filled": -10.07}}}, "runs_below": "They are those on the slab with its adsorbate, and any that ran out of memory. The references' had like inputs, and are left out with their warnings. The first steps were stopped after six on purpose, which our DFT code can call a failure.", "run_times": ["relaxations with a learned potential, and not DFT (74 atoms): 22 s on one shared H100.", "search for poses with the learned potential PET-MAD-S 1.6.0 and D3 (74 atoms): 387 s on 16 vCPUs (Intel Xeon).", "r²SCAN+rVV10 first steps from several poses in our DFT code, 3 runs (74 atoms): 583 to 1,244 s each on 8 vCPUs (Intel Xeon).", "r²SCAN+rVV10 relaxation in our DFT code, 2 runs (74 atoms): 177 to 228 s each on 8 vCPUs (AMD EPYC).", "r²SCAN+rVV10 forces at displaced structures, for vibrations, in our DFT code (74 atoms): 659 s on 8 vCPUs (AMD EPYC).", "r²SCAN+rVV10 single point in our DFT code (74 atoms): 395 s on 16 vCPUs (AMD EPYC).", "rev-vdW-DF2 relaxation in our DFT code (74 atoms): 174 s on 8 vCPUs (AMD EPYC).", "rev-vdW-DF2 single point in our DFT code (74 atoms): 188 s on 16 vCPUs (Intel Xeon).", "vdW-DF2 relaxation in our DFT code (74 atoms): 349 s on 8 vCPUs (AMD EPYC).", "vdW-DF2 single point in our DFT code (74 atoms): 130 s on 16 vCPUs (Intel Xeon)."]}